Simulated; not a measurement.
{"material": "amorphous SiO₂/largely crystalline HfO₂ with an oxide layer of 50% Ce and 50% Sc", "family": "dipole layers between amorphous silica and largely crystalline hafnia", "design": {"dopant": "Sc", "codopant": "Ce", "share": 50}, "added_cations_1e14_per_cm2": {"Ce": 3.63, "Sc": 3.63}, "method": "Learned potentials made this structure. NEP89 quenched the two films, and PET-MAD relaxed them, and then, with every mass set to 25 u, melted the middle of the stack at 5000 K, held it at 3200 K for 4.5 ps, cooled it to 1400 K in 9 ps and then to 100 K, and relaxed it. r²SCAN at 500 eV (PAW, Γ point, dipole correction) then relaxed it for up to 12 steps, towards 0.12 eV/Å. Atoms tagged 0 stayed where the potentials put them, and those tagged 2 moved as one body. The undoped stacks' and crystalline oxides' values were calculated beforehand in the DFT code, with the same PAW files. A threshold shift is the vacuum step of a blank, which is the same stack with a layer of HfO₂, less this stack's.", "check_against_measurements": "This method missed its check: for six elements, differences between mean shifts were 0.32 V off, where 0.25 was allowed and predicting no change gives 0.44. That supports a large change's direction, and not its size. The other quantities are unchecked. No measured shift was compared for Ce. Measured with Sc alone, in other stacks: −0.05 V for a whole film of its oxide, with fixed charge taken out (Adachi et al., ECS Transactions 11(4), 157, 2007).", "limits": "There is no silicon channel, gate metal or fixed charge, and the layer was put at the interface by hand. The potentials have no explicit long-range electrostatics. PET-MAD's energies favour large dipoles more than r²SCAN's do, so it probably exaggerates differences between layers. The slab's free faces can set its gap. The melt's height is fixed by an assumed volume for each oxide, which the added thickness mostly repeats.", "note": "This is one small glass. Its step scatters from glass to glass by 0.6 to 1.2 V, depending on the layer, so only the mean of many is a prediction. A state's shares are as the DFT code divides it among the atoms, and another division would give other shares.", "zero_of_the_shifts": "The blank only adds HfO₂ to HfO₂, which should shift nothing, yet its vacuum step lies 0.26 ± 0.05 V from that of the stack with no layer, for an unknown cause. So the zero of these shifts is unsure by about that much, and those from the blank were mostly more negative than the measured ones.", "threshold_shift_of_all_cells_V": {"mean": -0.417, "standard_error": 0.062, "cells": 126, "mean_from_the_stack_with_no_layer": -0.152}, "r2SCAN": {"vacuum_step_hafnia_less_silica_eV": -1.029, "slab_gap_eV": 1.006, "highest_filled_state_shares": {"O": 0.95, "Si": 0.0, "Hf": 0.05, "Ce": 0.0, "Sc": 0.0}, "lowest_empty_state_shares": {"O": 0.04, "Si": 0.0, "Hf": 0.0, "Ce": 0.96, "Sc": 0.0}, "threshold_shift_V": -0.31, "largest_force_left_eV_per_angstrom": 0.099, "dopants": {"Ce": {"effective_coordination_number": 5.2, "oxygen_bond_angstrom": 2.26, "share_of_its_oxygens_on_Si": 0.3, "share_of_its_oxygens_on_Hf": 0.8}, "Sc": {"effective_coordination_number": 4.92, "oxygen_bond_angstrom": 2.087, "share_of_its_oxygens_on_Si": 0.53, "share_of_its_oxygens_on_Hf": 0.65}}, "Si_O_Si_bridges": 39, "oxygens_on_one_Si": 18, "O_O_bonds": 0}, "structure_from_the_learned_potentials": {"cell_angstrom": [10.5, 10.5, 29.0], "elements": "O Si O O O O Si O O O Si O O O Si O O Si O Si O Si O O O Si O Si Si O Si Si O O O O Si O O O O O Si O O O O O Si Si Si Si O O O O O O O O Si O O Si Si Si O O Si O Si O Hf O O O Hf Hf Hf O O O Hf Hf O O O Hf Hf O O Hf O O O O Hf O O Hf Hf Hf O O O O O O Hf O Hf O O O O O Hf O Hf Hf O Hf O Hf O O O O O O Hf O Hf O O O O O Hf Hf O O O O O O Ce O O O O O O O Sc Ce O Ce Ce Sc O O O O Sc Sc", "tags": "1010111101100101101110101000101111011100001000010010101001000001011011002222222111221221121211111221122211222111212121212121212122112212121112111111111111111111111111", "positions_angstrom": [[7.59, 2.578, 13.606], [9.276, 6.598, 8.732], [2.43, 9.612, 11.08], [2.996, 5.014, 5.015], [7.265, 1.736, 11.16], [9.214, 0.272, 10.207], [0.26, 4.603, 13.48], [0.1, 8.632, 11.165], [1.563, 6.036, 6.746], [8.688, 6.164, 10.198], [1.628, 8.365, 11.701], [9.256, 2.443, 7.299], [2.486, 1.594, 8.739], [4.217, 0.322, 13.74], [8.118, 1.306, 7.188], [6.871, 9.752, 10.381], [7.285, 4.286, 11.69], [5.619, 5.34, 8.286], [4.466, 0.624, 11.066], [3.918, 9.698, 10.467], [4.993, 5.688, 16.12], [3.418, 9.474, 7.269], [2.563, 1.867, 12.563], [8.483, 7.932, 8.214], [1.118, 5.835, 16.89], [4.455, 5.193, 5.718], [5.246, 6.572, 5.356], [1.819, 4.564, 6.082], [7.712, 2.994, 15.169], [4.248, 5.209, 7.376], [4.113, 1.329, 12.501], [1.682, 2.788, 9.543], [1.767, 5.235, 13.428], [10.265, 4.625, 15.022], [0.328, 7.123, 8.678], [0.294, 3.025, 13.054], [9.73, 9.958, 11.49], [2.643, 3.866, 10.298], [0.644, 3.569, 8.587], [4.739, 2.2, 7.432], [10.146, 8.079, 6.304], [4.772, 8.794, 6.693], [8.269, 5.596, 11.667], [6.522, 4.073, 7.767], [7.016, 1.912, 6.154], [3.622, 9.763, 8.872], [6.17, 6.789, 7.814], [6.65, 9.694, 16.602], [5.922, 2.996, 6.676], [5.887, 7.631, 6.44], [7.614, 0.627, 10.05], [8.675, 8.676, 6.788], [1.622, 8.575, 13.301], [8.685, 10.321, 6.837], [0.779, 2.036, 10.65], [0.257, 4.085, 5.979], [2.465, 3.141, 6.604], [9.626, 5.342, 12.536], [2.119, 8.528, 7.122], [7.323, 1.287, 8.603], [10.026, 3.853, 7.433], [3.101, 0.407, 6.536], [5.366, 3.873, 5.416], [6.798, 2.82, 12.225], [0.922, 7.451, 7.185], [0.986, 1.837, 12.222], [5.165, 2.654, 12.486], [9.201, 5.213, 7.833], [7.246, 8.835, 15.333], [5.21, 5.38, 9.851], [3.167, 1.871, 7.284], [7.318, 8.254, 5.95], [9.664, 2.374, 22.456], [8.309, 9.377, 23.916], [3.059, 5.873, 23.926], [8.309, 5.873, 23.917], [9.677, 5.872, 22.449], [7.008, 4.121, 23.555], [9.677, 9.375, 22.447], [9.468, 9.253, 20.34], [3.718, 4.436, 18.131], [3.877, 2.488, 20.375], [1.762, 7.623, 23.556], [7.014, 7.624, 23.547], [9.42, 4.562, 17.756], [8.251, 0.637, 21.966], [5.859, 2.376, 23.984], [9.727, 0.564, 19.548], [8.203, 0.712, 16.805], [3.001, 4.116, 21.975], [8.537, 9.799, 15.109], [1.754, 0.625, 23.563], [4.969, 0.821, 18.605], [2.703, 1.938, 17.893], [9.065, 2.296, 15.817], [3.91, 9.808, 16.624], [6.646, 8.612, 12.023], [0.607, 2.374, 23.985], [5.53, 4.121, 22.171], [3.092, 0.782, 19.701], [3.092, 7.494, 19.855], [4.425, 5.874, 22.453], [0.281, 4.121, 22.173], [5.869, 5.879, 23.976], [7.556, 4.627, 15.254], [9.755, 10.388, 17.654], [3.013, 7.626, 21.971], [5.529, 0.628, 22.171], [4.412, 2.375, 22.462], [9.455, 5.866, 20.313], [0.355, 5.901, 18.86], [1.201, 9.756, 15.599], [5.87, 9.372, 23.977], [8.053, 1.583, 18.586], [5.54, 7.625, 22.159], [2.234, 6.962, 11.168], [7.008, 0.626, 23.554], [7.093, 6.015, 19.15], [4.424, 9.375, 22.455], [1.07, 8.017, 16.688], [3.05, 2.376, 23.944], [3.088, 5.612, 15.04], [8.252, 4.115, 21.967], [2.84, 4.187, 19.891], [0.618, 5.877, 23.98], [3.916, 9.394, 20.106], [3.058, 9.377, 23.927], [4.411, 7.504, 18.289], [0.281, 0.628, 22.172], [3.0, 0.637, 21.976], [5.345, 5.642, 18.229], [4.322, 5.788, 20.241], [1.756, 4.121, 23.562], [8.301, 2.376, 23.935], [8.561, 9.389, 12.457], [0.291, 7.624, 22.162], [2.699, 3.716, 15.704], [8.264, 7.626, 21.962], [8.288, 7.646, 19.687], [5.226, 9.399, 18.108], [9.598, 2.476, 20.361], [0.617, 9.371, 23.978], [7.487, 7.263, 15.735], [10.184, 7.557, 15.295], [9.515, 7.282, 17.986], [1.528, 7.852, 18.668], [3.621, 5.42, 11.346], [6.24, 8.636, 14.046], [1.799, 5.925, 20.275], [4.796, 8.484, 11.173], [6.576, 2.126, 15.98], [2.714, 7.508, 15.599], [6.183, 3.735, 18.299], [1.191, 0.564, 19.589], [9.169, 5.984, 16.194], [4.589, 2.452, 17.192], [7.299, 6.723, 12.381], [0.902, 3.425, 16.778], [8.091, 3.799, 19.457], [3.134, 9.512, 14.884], [4.47, 5.745, 13.543], [0.136, 0.43, 12.538], [1.107, 3.911, 18.894], [6.854, 8.827, 19.151], [6.237, 6.06, 14.598], [10.359, 9.234, 14.226]]}, "structure_after_r2SCAN": {"cell_angstrom": [10.5, 10.5, 29.0], "elements": "O Si O O O O Si O O O Si O O O Si O O Si O Si O Si O O O Si O Si Si O Si Si O O O O Si O O O O O Si O O O O O Si Si Si Si O O O O O O O O Si O O Si Si Si O O Si O Si O Hf O O O Hf Hf Hf O O O Hf Hf O O O Hf Hf O O Hf O O O O Hf O O Hf Hf Hf O O O O O O Hf O Hf O O O O O Hf O Hf Hf O Hf O Hf O O O O O O Hf O Hf O O O O O Hf Hf O O O O O O Ce O O O O O O O Sc Ce O Ce Ce Sc O O O O Sc Sc", "tags": "1010111101100101101110101000101111011100001000010010101001000001011011002222222111221221121211111221122211222111212121212121212122112212121112111111111111111111111111", "positions_angstrom": [[7.56, 2.631, 13.505], [9.276, 6.598, 8.732], [2.419, 9.627, 11.083], [2.996, 5.014, 5.015], [7.164, 1.619, 11.172], [9.171, 0.281, 10.151], [0.196, 4.569, 13.391], [0.08, 8.653, 10.984], [1.563, 6.036, 6.746], [8.629, 6.182, 10.169], [1.567, 8.364, 11.602], [9.256, 2.443, 7.299], [2.486, 1.594, 8.739], [4.167, 0.337, 13.711], [8.118, 1.306, 7.188], [6.844, 9.678, 10.275], [7.233, 4.217, 11.508], [5.619, 5.34, 8.286], [4.459, 0.609, 11.046], [3.901, 9.689, 10.459], [4.868, 5.676, 15.974], [3.418, 9.474, 7.269], [2.518, 1.846, 12.508], [8.483, 7.932, 8.214], [1.022, 5.82, 16.774], [4.455, 5.193, 5.718], [5.246, 6.572, 5.356], [1.819, 4.564, 6.082], [7.613, 3.073, 15.058], [4.248, 5.209, 7.376], [4.074, 1.329, 12.464], [1.665, 2.769, 9.534], [1.695, 5.214, 13.285], [10.183, 4.656, 14.918], [0.328, 7.123, 8.678], [0.25, 2.972, 13.05], [9.702, 9.938, 11.396], [2.632, 3.837, 10.283], [0.644, 3.569, 8.587], [4.739, 2.2, 7.432], [10.146, 8.079, 6.304], [4.772, 8.794, 6.693], [8.197, 5.53, 11.593], [6.522, 4.073, 7.767], [7.016, 1.912, 6.154], [3.622, 9.763, 8.872], [6.17, 6.789, 7.814], [6.431, 9.779, 16.42], [5.922, 2.996, 6.676], [5.887, 7.631, 6.44], [7.565, 0.579, 10.019], [8.675, 8.676, 6.788], [1.486, 8.527, 13.199], [8.685, 10.321, 6.837], [0.73, 2.033, 10.618], [0.257, 4.085, 5.979], [2.465, 3.141, 6.604], [9.567, 5.258, 12.418], [2.119, 8.528, 7.122], [7.323, 1.287, 8.603], [10.026, 3.853, 7.433], [3.101, 0.407, 6.536], [5.366, 3.873, 5.416], [6.732, 2.798, 12.14], [0.922, 7.451, 7.185], [0.94, 1.807, 12.184], [5.105, 2.667, 12.444], [9.201, 5.213, 7.833], [7.091, 8.886, 15.22], [5.206, 5.384, 9.843], [3.167, 1.871, 7.284], [7.318, 8.254, 5.95], [9.438, 2.415, 22.273], [8.083, 9.419, 23.733], [2.832, 5.915, 23.743], [8.082, 5.914, 23.735], [9.451, 5.914, 22.266], [6.781, 4.162, 23.372], [9.45, 9.416, 22.264], [9.273, 9.284, 20.151], [3.511, 4.48, 17.943], [3.677, 2.526, 20.175], [1.536, 7.665, 23.373], [6.788, 7.666, 23.364], [9.242, 4.607, 17.619], [8.024, 0.679, 21.783], [5.633, 2.417, 23.801], [9.51, 0.609, 19.39], [8.015, 0.773, 16.659], [2.774, 4.157, 21.792], [8.39, 9.828, 14.988], [1.528, 0.667, 23.38], [4.737, 0.869, 18.384], [2.481, 1.988, 17.692], [8.939, 2.377, 15.747], [3.694, 9.752, 16.486], [6.628, 8.539, 11.908], [0.38, 2.415, 23.802], [5.303, 4.163, 21.988], [2.877, 0.824, 19.519], [2.898, 7.536, 19.685], [4.198, 5.915, 22.27], [0.055, 4.163, 21.99], [5.643, 5.92, 23.793], [7.457, 4.704, 15.112], [9.588, 10.5, 17.489], [2.787, 7.667, 21.789], [5.302, 0.669, 21.988], [4.186, 2.416, 22.28], [9.253, 5.906, 20.144], [0.167, 5.927, 18.725], [1.06, 9.733, 15.468], [5.644, 9.414, 23.794], [7.812, 1.599, 18.443], [5.313, 7.667, 21.976], [2.182, 6.977, 11.043], [6.781, 0.668, 23.372], [6.913, 6.039, 18.969], [4.198, 9.417, 22.272], [0.973, 7.984, 16.528], [2.824, 2.418, 23.761], [2.991, 5.601, 14.924], [8.025, 4.156, 21.784], [2.657, 4.231, 19.727], [0.391, 5.919, 23.797], [3.714, 9.442, 19.908], [2.832, 9.418, 23.744], [4.229, 7.529, 18.123], [0.054, 0.67, 21.989], [2.773, 0.679, 21.794], [5.15, 5.685, 18.085], [4.13, 5.817, 20.061], [1.53, 4.162, 23.379], [8.075, 2.417, 23.752], [8.552, 9.305, 12.357], [0.065, 7.666, 21.98], [2.59, 3.699, 15.542], [8.038, 7.667, 21.779], [8.11, 7.685, 19.511], [5.022, 9.434, 17.952], [9.385, 2.529, 20.176], [0.39, 9.412, 23.796], [7.317, 7.324, 15.664], [10.046, 7.544, 15.164], [9.355, 7.298, 17.819], [1.346, 7.897, 18.511], [3.568, 5.442, 11.286], [6.148, 8.622, 13.894], [1.619, 5.965, 20.108], [4.753, 8.446, 11.141], [6.435, 2.234, 15.827], [2.606, 7.487, 15.43], [5.961, 3.763, 18.159], [0.976, 0.67, 19.416], [8.998, 6.024, 16.07], [4.403, 2.526, 17.012], [7.218, 6.631, 12.337], [0.772, 3.434, 16.659], [7.881, 3.836, 19.302], [2.982, 9.497, 14.724], [4.369, 5.788, 13.421], [0.084, 0.4, 12.47], [0.91, 3.938, 18.763], [6.68, 8.837, 18.921], [6.126, 6.127, 14.47], [10.201, 9.219, 14.119]]}, "run_times": ["melt and quench of 2 cells with the learned potential PET-MAD, 64 runs (166 atoms): 2,159 to 4,455 s each on 4 vCPUs (AMD EPYC, Intel Xeon).", "r²SCAN relaxation, 127 runs (166 atoms): 387 to 5,953 s each on 16 vCPUs (AMD EPYC, Intel Xeon).", "HSE06 single point, 4 runs (166 atoms): 468 to 1,099 s each on 16 vCPUs (AMD EPYC, Intel Xeon)."]}